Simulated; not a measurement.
{"property": "segregation of a dopant, solute or vacancy to a planar fault", "host": "Hf", "host_structure": "hcp", "fault": "I2 stacking fault on (0 0 0 1)", "guest": "P on a site of Hf", "series": ["Guests on sites of Hf at the I2 stacking fault on (0 0 0 1) in hcp Hf"], "definition": "A segregation energy is that of the cell with the guest at a site, less that with it at the reference, 11.4 Å from the fault's middle. A negative one means that the fault binds the guest.", "method": "r²SCAN, with plane waves and PAW, in a fixed periodic cell of 120 sites, in which the faults lie 25 Å apart and the guest 11.1 Å from its images. The learned potential PET-MAD, which knows no charge, relaxed 12 starts, with the guest or its neighbours pushed off each site. r²SCAN relaxed every atom, from each ideal site, keeping each start's symmetry. The plane waves faded out smoothly about a cutoff of 330 eV, with Gaussian smearing of 0.2 eV, and energies are taken to zero width. It was relaxed on 3×3×1 k-points, and its energy is on 6×6×2. The DFT code's search for lower electronic states ran on each final structure, on the coarser mesh, and included magnetic ones. PBEsol and RPBE repeated the main sites as single points on r²SCAN's structures, at 300 and 300 eV. The structures were scaled by 0.989 for PBEsol and 1.012 for RPBE, which brings the pure host to that functional's own volume. There is no spin–orbit coupling, and no vibration or temperature. Neighbours are listed out to 3.81 Å, or to 1.22 times the nearest one's distance if that is more.", "known_errors": "No segregation energy has been checked directly. The changes that they imply in an intrinsic fault's energy missed their check against four measured alloys of Cu and Ag, with 5 to 10% of solute: all fell, as measured, but the median error was 75% (8 mJ/m²), and the three of Cu fell too far. Wider or longer cells, or denser k-meshes, moved the energies of ten substitutional solutes in nonmagnetic elemental metals by 0.005 eV (5%) on average, and at most by 0.02. Larger cells weren't tried in compounds. A search with three times the starts and no symmetry changed one of 13 cases drawn at random, none of them an interstitial, by over 0.01 eV. That was Ni in TiN, by 0.06, which can leave its site in several directions. A metal's expansion is an estimate, corrected by the finer mesh's stress and a guessed stiffness, and can differ by 0.05 Å from its relaxed structure's.", "segregation_energy_on_the_site_nearest_the_fault's_middle_eV": {"r2SCAN": -0.413, "PBEsol": -0.438, "RPBE": -0.385}, "agreement": "The methods agree on the sign. They span 0.053, or 13% of their mean size.", "sites": [{"height_ang": -1.28, "segregation_energy_eV": {"r2SCAN": -0.413, "PBEsol": -0.438, "RPBE": -0.385}, "r2SCAN": {"without_the_guest": {"stacking": "cubic", "neighbours_ang": "3 Hf at 3.144, 3 Hf at 3.160, 6 Hf at 3.199"}, "neighbours_ang": "3 Hf at 3.020, 2 Hf at 3.119, 3 Hf at 3.125, 4 Hf at 3.132", "move_off_the_site_ang": 0.08, "segregation_on_the_coarser_mesh_eV": -0.383}}, {"height_ang": -3.83, "segregation_energy_eV": {"r2SCAN": -0.252, "PBEsol": -0.192, "RPBE": -0.208}, "r2SCAN": {"without_the_guest": {"stacking": "hexagonal", "neighbours_ang": "3 Hf at 3.137, 3 Hf at 3.144, 6 Hf at 3.199"}, "neighbours_ang": "3 Hf at 3.007, 3 Hf at 3.098, 2 Hf at 3.153, 4 Hf at 3.159", "move_off_the_site_ang": 0.06, "segregation_on_the_coarser_mesh_eV": -0.234}}, {"height_ang": -8.88, "segregation_energy_eV": {"r2SCAN": 0.022}, "r2SCAN": {"without_the_guest": {"stacking": "hexagonal", "neighbours_ang": "3 Hf at 3.123, 3 Hf at 3.130, 6 Hf at 3.199"}, "neighbours_ang": "3 Hf at 3.040, 3 Hf at 3.048, 6 Hf at 3.122", "move_off_the_site_ang": 0.0, "segregation_on_the_coarser_mesh_eV": 0.022}}, {"height_ang": -11.41, "role": "the reference", "stands_at_eV": 0.0, "r2SCAN": {"without_the_guest": {"stacking": "hexagonal", "neighbours_ang": "3 Hf at 3.125, 3 Hf at 3.130, 6 Hf at 3.199"}, "neighbours_ang": "5 Hf at 3.045, 1 Hf at 3.050, 6 Hf at 3.121", "move_off_the_site_ang": 0.0}}], "change_in_the_fault's_energy_for_each_percent_of_those_sites_mJ_per_m2": {"about": "It's an estimate for dilute guests spread at random, with no segregation. One part sums the energies on the 4 atomic planes of Hf nearest the fault, and is uncertain by about 1.6, from the reference alone. The other is from the fault's own stress, as each per cent changes the lattice by −0.201%, taken as alike along all axes.", "r2SCAN": -26.1, "its_parts": {"from_the_sites": -24.1, "from_the_lattice": -2.0}}, "relaxation_volume_at_the_reference_from_the_cell's_pressure_r2SCAN_ang3": -13.6, "clean_fault_r2SCAN": {"energy_mJ_per_m2": 346, "expansion_along_the_normal_ang": 0.1, "volume_for_each_site_ang3": 22.45}, "perfect_crystal_r2SCAN": {"space_group": "P6_3/mmc (194)", "unstrained_cell_to_which_the_indices_refer": {"a_ang": 3.198, "b_ang": 3.198, "c_ang": 5.047, "alpha": 90.0, "beta": 90.0, "gamma": 120.0}, "bulk_modulus_at_fixed_shape_and_sites_GPa": 110}, "structures_r2SCAN": {"about": "The atoms are those nearest the guest, in Å from it, with z along the fault's normal.", "cell_ang": [[9.596, -5.54, 0.0], [0.0, 11.08, 0.0], [-1.599, -0.923, 25.337]], "at_a_height_of_-1.28_ang": ["P 0.000 0.000 0.000", "Hf 0.000 -1.805 2.420", "Hf -1.563 0.902 2.420", "Hf 1.563 0.903 2.423", "Hf 1.544 -0.895 -2.559", "Hf -0.003 1.784 -2.559", "Hf -1.550 -0.895 -2.561", "Hf 1.563 2.706 -0.082", "Hf 3.125 0.001 -0.082", "Hf -1.563 -2.712 -0.084", "Hf -3.130 0.003 -0.084", "Hf 1.559 -2.718 -0.084", "Hf -1.574 2.709 -0.084", "Hf 3.253 -1.878 2.510", "Hf 0.000 3.756 2.510", "Hf -3.254 -1.879 2.510", "Hf 3.229 1.864 -2.637", "Hf -0.003 -3.732 -2.637", "Hf -3.233 1.864 -2.637", "Hf -0.002 -0.001 -5.097", "Hf 1.591 -0.922 4.994", "Hf -0.003 1.839 4.994", "Hf -1.595 -0.921 4.994", "Hf -1.608 -4.583 2.474", "Hf 1.608 -4.583 2.474", "Hf -4.774 0.899 2.474", "Hf -3.166 3.684 2.474", "Hf 4.775 -0.918 -2.605", "Hf 1.592 4.595 -2.605", "Hf 3.181 -3.680 -2.606"], "at_the_reference": ["P 0.000 0.000 0.000", "Hf 1.542 -0.890 -2.468", "Hf 0.000 1.781 -2.468", "Hf -1.542 -0.891 -2.468", "Hf 1.543 -0.892 2.471", "Hf -0.001 1.783 2.471", "Hf -1.546 -0.892 2.473", "Hf 1.591 2.684 -0.001", "Hf 3.120 0.036 -0.001", "Hf -1.528 -2.720 -0.001", "Hf -3.120 0.036 -0.001", "Hf 1.530 -2.723 -0.002", "Hf -1.593 2.686 -0.002", "Hf 0.000 -3.739 -2.528", "Hf -3.238 1.869 -2.528", "Hf 3.240 1.871 -2.528", "Hf 0.000 -3.740 2.531", "Hf -3.239 1.870 2.531", "Hf 3.239 1.870 2.532", "Hf -0.001 -0.001 5.000", "Hf -0.002 -0.001 -5.008", "Hf 4.757 -0.902 -2.498", "Hf 1.597 4.571 -2.498", "Hf 3.160 -3.668 -2.500", "Hf -1.597 4.571 -2.500", "Hf -4.758 -0.903 2.502", "Hf -3.161 -3.669 2.502", "Hf 3.161 -3.669 2.503", "Hf -1.597 4.572 2.503", "Hf -0.002 5.522 -0.003"]}, "run_times": ["r²SCAN relaxation of the perfect crystal, in the DFT code (2 atoms): 20 s on 8 vCPUs (AMD EPYC).", "r²SCAN relaxation of a fault, with single points of it and of the perfect crystal, in the DFT code (10 atoms): 717 s on 16 vCPUs (Intel Xeon).", "a search of a guest's sites and forms on the learned potential PET-MAD (120 atoms): 29 s on 16 vCPUs (AMD EPYC).", "r²SCAN runs of the wide cell without a guest, in the DFT code, 2 runs (120 atoms): 253 to 1,050 s each on 16 vCPUs (AMD EPYC, Intel Xeon).", "r²SCAN relaxation and single point of a guest at one site, in the DFT code, 4 runs (120 atoms): 2,656 to 4,420 s each on 16 vCPUs (AMD EPYC, Intel Xeon, Intel Xeon Platinum 8488C).", "PBEsol search for the perfect crystal's volume, in the DFT code (2 atoms): 12 s on 8 vCPUs (Intel Xeon).", "PBEsol single points on r²SCAN's structures, in the DFT code, 3 runs (120 atoms): 1,149 to 1,715 s each on 16 vCPUs (Intel Xeon 6975P-C, Intel Xeon Platinum 8488C).", "RPBE search for the perfect crystal's volume, in the DFT code (2 atoms): 15 s on 8 vCPUs (Intel Xeon).", "RPBE single points on r²SCAN's structures, in the DFT code, 3 runs (120 atoms): 1,171 to 1,262 s each on 16 vCPUs (Intel Xeon 6975P-C)."]}